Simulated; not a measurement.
{"formula": "HfTiN2", "space_group": "P4/mmm", "property": "vacancy", "of": {"defect": "Ti vacancy", "charge": 0}, "method": {"name": "r²SCAN supercell, relaxed in a fixed cell", "program": "dft", "known_error": "In 25 pure metals the vacancy's energy was 0.3 eV from the measured one on average and up to 1.1 eV off; no alloy or metallic compound was checked, and of magnetic compounds only two oxides, whose O vacancies were 0.3 and 0.9 eV too high."}, "notes": ["It is in a supercell of 68 atoms that repeats every 9.3 Å.", "In the compound the chemical potential of Ti is at most its element's, and wherever it is lower, the vacancy costs less by as much.", "The values leave out spin–orbit coupling."], "structure": {"cell": {"a": 3.116, "c": 4.395}, "sites": [["Hf", "1a", 0, 0, 0], ["Ti", "1d", 0.5, 0.5, 0.5], ["N", "1b", 0, 0, 0.5], ["N", "1c", 0.5, 0.5, 0]], "relaxed_in": "r²SCAN", "starting_structure": "an ordered model of a disordered alloy, made by putting other elements into a structure from the Materials Project or the Crystallography Open Database and relaxing it with the learned potential PET-OMat"}, "values": {"formation_energy_with_its_atom_put_in_its_element_eV": 1.81, "the_same_with_no_atom_moved_eV": 2.8, "element_as": "ω-Ti (space group P6/mmm, lower in r²SCAN than its usual form)", "change_of_net_moment_muB": 0.0}, "ground_state": {"method": "r²SCAN", "program": "dft", "energy_above_hull_meV_per_atom": 46, "magnetic_order": "none"}, "notes_on_the_results": {"notes": ["Relaxing moves the nearest atoms: 6 N by 0.12 Å outwards on average.", "A learned potential (PET-OMat) gave DFT its first guess, and found no other low minimum by pushing the atoms around this vacancy.", "The remaining notes are on the crystal's structure and ground state.", "Another structure of this formula, one from Alexandria in space group I4_1/amd, lies 6 meV per atom below the crystal."]}, "run_times": {"this_property": ["The learned potential PET-OMat, relaxations of a supercell with a vacancy (67 atoms, 1 defect position): 32 s on 16 vCPUs (AMD EPYC).", "r²SCAN relaxation in a fixed cell, 2 runs (3×3×3 k-mesh, 5 steps): 52 s (68 atoms) and 72 s (67 atoms) on 16 vCPUs (AMD EPYC).", "r²SCAN single point, 4 runs (67 atoms): from 38 s (3×3×3 k-mesh) to 4.1 min (210 k-points) on 16 vCPUs (AMD EPYC), summing to 7.4 min.", "r²SCAN single point, 2 runs (4 atoms): 12 s (459 k-points) and 54 s (3,570 k-points) on 4 vCPUs (Intel Xeon).", "Together these used 2.7 vCPU-hours.", "Its runs, timed or not, include those on the perfect crystal, but not any shared ones behind its element's energy."]}}